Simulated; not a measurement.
{"property": "capture of carriers at a defect's level", "host": "diamond", "formula": "C", "space_group": "Fd-3m", "defect": "S on a site of C next to Si on a site of C", "symbol": "S_C–Si_C", "level": "(+1/0)", "series": ["Capture at the levels of S_C–Si_C in diamond", "Capture at the (+1/0) level of S_C in diamond, alone and with a neighbouring defect", "Capture at the (+1/0) level of Si_C in diamond, alone and with a neighbouring defect"], "method": "Every value is calculated by DFT, and not measured, in our plane-wave PAW DFT code. Each is under its method's name: the screened hybrid HSE06; DD-r²SCAN, which is r²SCAN with a share of 1/ε∞ = 0.173 of unscreened exact exchange; the middle-range hybrid HISS; or plain r²SCAN, whose gap is too narrow. The cell has 216 sites, on r²SCAN's lattice, with a shifted 2×2×2 k-mesh and smooth cutoffs centred on 390 eV (HSE06, DD-r²SCAN, HISS and r²SCAN). Each charge's start came from a search of many sites, shapes and spins in r²SCAN and HSE06, on an earlier build. HSE06 relaxed those starts. To find two states that a downhill path joins, one charge's structure is then given the other charge and relaxed. Each method relaxed both states at those spins, and followed each along the line through the minima, with closed shells kept unpolarised. Lower electronic states were searched for at both minima's structures, and not at the other points. The points take a looser SCF tolerance than the default, which moved a test's energy by under 0.2 meV. Where the carrier leaves its orbital on the defect, the difference of the two curves is extended as a straight line. Levels have Kumagai and Oba's correction (Phys. Rev. B 89, 195205), and count from that method's own band edges. Cross-sections follow Alkauskas, Yan and Van de Walle (Phys. Rev. B 90, 075202), on each method's anharmonic curves. All take HSE06's electron–phonon coupling with the bands within 26 meV of the edge, uncorrected for the cell's charge, and a point charge's Sommerfeld factor at HSE06's harmonic mean mass. That analysis is by our own code. There is no spin–orbit coupling, dispersion term, vibrational entropy or narrowing of the gap by vibrations.", "lab_check": {"result": "This kind missed most of the marks that were set before it was compared with measurements. Only its levels passed. The figures are HSE06's, mostly for Si, Ge and GaN, and no gate oxide or silicon nitride was checked.", "levels": "Passed in HSE06 and DD-r²SCAN, and missed in the other two. 55 of 57 were found, and missed by 0.13 eV on average (10% of the gap), and by up to 0.67. DD-r²SCAN's missed by 0.13, HISS's by 0.18 and r²SCAN's by 0.28. Differences within a host missed by 0.14 eV, which is 90% of their mean size, though those over 0.2 eV had the right sign in 93% of pairs. The only three in oxides (Ga₂O₃ and ZnO) were all about 0.4 eV too shallow (34 to 71% of their depth). HSE06's gaps of GaN and AlN are 8% too narrow, and the other hybrids' 5 to 16% too wide. Oxides' gaps may be further off.", "relaxation_energies": "Missed. 20 were too large by 0.17 eV on average (53% of the measured mean), as an offset and not a factor, and the other hybrids' were larger still. In GaN about 0.07 eV of that comes from how the measured ones are defined. Changes within a host were good to 28%, and those over 0.1 eV had the right sign in 96% of pairs. Ten phonon energies were 37% too low, largely as they leave out the ions beyond the cell.", "light": "Missed. All 16 energies were too low, by 0.45 eV on average (17%; DD-r²SCAN's missed by 12% and HISS's by 11%) and by up to 1.3 in ZnO, though changes over 0.2 eV within a host all had the right sign. Ten widths in GaN were within 11% on average, but their order was unreliable.", "cross_sections": "Missed badly. 30 of 44 got a value. The 16 that release under three times their relaxation energy were off by a median factor of 10, and by up to 10⁵. The other 14 were off by a median factor of about 6,000, and by up to 10¹⁰ or more, nearly all too low, as were all 7 at attractive centres.", "barriers": "Missed. The cross-sections' own had a value for only 11, which missed by 0.02 eV on average, or as much as their size. Of the 16 classical barriers on the curves, 8 were under 0.1 eV, and the rest were 0.12 to 2.3 eV. So a high barrier or a small cross-section here doesn't show that the real capture is slow."}, "known_error": "A random sample, of 69 levels of 25 defects, was repeated in HSE06 in a cell about twice as large, at one k-point. In gaps over 2 eV the levels moved by 0.3% of the gap on average, the relaxation energies by 1.5% of their mean and the barriers by 5% of theirs. In narrower gaps those were 1.3%, 7% and 27%, the last mostly in a few cases. Cross-sections typically moved under twofold, but at worst by over 10⁵ (in Ge). By the later, fuller set of those repeats, about one in nine distances between the minima, and one in seven Huang–Rhys factors, moved by 10% or more. Searching 26 crossings in all coordinates changed their barriers by about 20% of their mean, and lowered 5 by over 0.1 eV. In a small cell, VASP's HSE06 repeated 172 sums of the two relaxation energies to 0.3% of their mean in the wider gaps, and to 0.5% in the narrower. In one more it ended in another electronic state, and was 55% higher. A barrier that rests on an extended curve is rough. Searching 61 defects again, with three times the random moves, found a lower state at 7 of their 183 stable charges (4%).", "definitions": "Q is the mass-weighted distance along the straight line from the higher charge's minimum (x = 0) to the lower's (x = 1). A charge's relaxation energy is its energy at the other's structure above its own minimum. Its phonon energy is from the cell's curvature along Q about that minimum, and its Huang–Rhys factor counts the phonons in its relaxation. A barrier on the curves is the least classical energy at which the two states meet, with the carrier at its band's edge. Tunnelling or a crossing off the line can make a real activation energy far lower, and a repulsive centre's field adds to it. Marcus's is (released − λ)²/4λ, for the mean relaxation energy λ, where the two are within twofold. A capture is inverted if it releases more than the final charge's relaxation energy. Light's energies are vertical ones, between the level and that band's edge. They're given where they lie in the gap and both charges keep the carrier on the defect, and don't show that it glows. A width is at half height, for a Gaussian. It takes one vibration along the line for all those in the cell, and so is narrower than they would give wherever soft and stiff ones both take part. A cross-section is for direct capture by many phonons alone, into one final structure, and is the coefficient over √(3kT/m), with the density-of-states mass. It leaves out capture through excited or hydrogen-like states, other vibrations, Auger capture and light, so a real one can be far larger. The carrier is taken to be in its band, though many oxides trap holes by themselves. A host's atom between the sites, with an empty site beside it, has sometimes just swung aside by about 1 Å, with its bonds whole. A small v is a vacancy.", "band_gap_eV": {"HSE06": 5.29, "DD-r²SCAN": 5.59, "HISS": 6.02, "r²SCAN": 4.36}, "level_above_valence_band_eV": {"HSE06": 3.37, "DD-r²SCAN": 3.59, "HISS": 3.89, "r²SCAN": 2.87}, "distance_between_the_minima_u½Å": {"HSE06": 1.21, "DD-r²SCAN": 1.19, "HISS": 1.19, "r²SCAN": 1.18}, "longest_move_of_an_atom_Å": {"HSE06": 0.14, "DD-r²SCAN": 0.14, "HISS": 0.14, "r²SCAN": 0.14}, "states": [{"charge": 1, "net_spin_μB": 1, "structure_in_HSE06": "One Si lies on a 4-fold site of C, with 3 C at 1.70 to 1.71 Å and 1 S at 1.96 Å. One S lies on a 4-fold site of C, with 3 C at 1.71 to 1.72 Å and 1 Si at 1.96 Å. Those two atoms are 1.96 Å apart.", "relaxation_energy_eV": {"HSE06": 0.53, "DD-r²SCAN": 0.53, "HISS": 0.57, "r²SCAN": 0.49}, "phonon_energy_meV": {"HSE06": 53, "DD-r²SCAN": 54, "HISS": 56, "r²SCAN": 52}, "Huang_Rhys_factor": {"HSE06": 10.0, "DD-r²SCAN": 9.9, "HISS": 10.0, "r²SCAN": 9.5}}, {"charge": 0, "net_spin_μB": 0, "structure_in_HSE06": "One Si lies on a 4-fold site of C, with 3 C at 1.70 to 1.72 Å and 1 S at 1.95 Å. One S lies 0.38 Å from a 4-fold site of C, with 3 C at 1.72 to 1.75 Å and 1 Si at 1.95 Å. Those two atoms are 1.95 Å apart.", "relaxation_energy_eV": {"HSE06": 0.52, "DD-r²SCAN": 0.51, "HISS": 0.56, "r²SCAN": 0.45}, "phonon_energy_meV": {"HSE06": 58, "DD-r²SCAN": 59, "HISS": 62, "r²SCAN": 57}, "Huang_Rhys_factor": {"HSE06": 8.9, "DD-r²SCAN": 8.7, "HISS": 9.2, "r²SCAN": 8.0}}], "electron_capture": {"reaction": "S_C–Si_C(+1) + e⁻ → S_C–Si_C(0)", "centre": "attractive", "energy_released_eV": {"HSE06": 1.93, "DD-r²SCAN": 2.0, "HISS": 2.13, "r²SCAN": 1.48}, "barrier_rests_on_an_extended_curve_in": "DD-r²SCAN and HISS", "barrier_on_the_curves_eV": {"HSE06": "not found, as too few points count", "DD-r²SCAN": "over 0.5", "HISS": "over 0.5", "r²SCAN": "not found, as too few points count"}, "Marcus's_barrier_eV": {"HSE06": 0.94, "DD-r²SCAN": 1.04, "HISS": 1.09, "r²SCAN": 0.54}, "emitted_light_eV": {"HSE06": 1.41, "DD-r²SCAN": 1.48, "HISS": 1.57, "r²SCAN": 1.03}, "its_width_at_0_K_eV": {"HSE06": 0.37, "DD-r²SCAN": 0.37, "HISS": 0.4, "r²SCAN": 0.33}, "absorbed_light_that_frees_the_carrier_eV": {"HSE06": 2.45, "DD-r²SCAN": 2.53, "HISS": 2.7, "r²SCAN": 1.98}, "no_cross_section": "The curves give none."}, "hole_capture": {"reaction": "S_C–Si_C(0) + h⁺ → S_C–Si_C(+1)", "centre": "neutral", "energy_released_eV": {"HSE06": 3.37, "DD-r²SCAN": 3.59, "HISS": 3.89, "r²SCAN": 2.87}, "barrier_on_the_curves_eV": {"HSE06": "over 2.5", "DD-r²SCAN": "over 2.5", "HISS": "over 2.5", "r²SCAN": "over 2.5"}, "Marcus's_barrier_eV": {"HSE06": "over 2.5", "DD-r²SCAN": "over 2.5", "HISS": "over 2.5", "r²SCAN": "over 2.5"}, "emitted_light_eV": {"HSE06": 2.84, "DD-r²SCAN": 3.06, "HISS": 3.32, "r²SCAN": 2.38}, "its_width_at_0_K_eV": {"HSE06": 0.4, "DD-r²SCAN": 0.41, "HISS": 0.42, "r²SCAN": 0.39}, "absorbed_light_that_frees_the_carrier_eV": {"HSE06": 3.89, "DD-r²SCAN": 4.1, "HISS": 4.45, "r²SCAN": 3.33}, "doubts_on_the_cross_section": "In HSE06 the capture releases over three times its relaxation energy, where one vibration gives far too little, and other routes usually take over.", "direct_multiphonon_cross_section_at_300_K_cm²": {"HSE06": "under 1e-24", "DD-r²SCAN": "under 1e-24", "HISS": "under 1e-24", "r²SCAN": "under 1e-24"}, "in_HSE06": {"coupling_eV_per_u½Å": 0.015, "coupling_taken_at": "S_C–Si_C(+1)", "Sommerfeld_factor_at_300_K": 1.0}}, "agreement_between_methods": {"the_level_lies": {"in the gap's upper half": "HSE06, DD-r²SCAN, HISS and r²SCAN"}, "the_electron's_capture_is": {"inverted": "HSE06, DD-r²SCAN, HISS and r²SCAN"}, "the_hole's_capture_is": {"inverted": "HSE06, DD-r²SCAN, HISS and r²SCAN"}, "range_of_λ_among_the_hybrids_as_percent_of_its_mean": 8}, "atoms_in_HSE06": {"orbital_that_takes_the_carrier": "By Löwdin's projections at x = 0.5 and one k-point, which can make like atoms differ, it has 29% on S1 (mostly p), 20% on C6 (mostly p) and 20% on C5 (mostly p), and 5% on the half of the atoms that is furthest from the defect.", "columns": "atom | place at x = 0, in Å from the defect's middle | move to x = 1, in Å | moments at x = 0 and 1, in μB", "nearest_atoms": ["Si1 | -0.55 0.55 -0.60 | 0.05 -0.05 0.07 | 0.02 0.00", "S1 | 0.55 -0.55 0.60 | -0.01 0.01 0.14 | 0.32 0.00", "C1 | -1.46 1.46 0.52 | 0.00 0.00 -0.01 | 0.01 0.00", "C2 | -1.45 -0.59 -1.50 | 0.01 0.01 0.01 | 0.00 0.00", "C3 | 0.59 1.45 -1.50 | -0.01 -0.01 0.01 | 0.00 0.00", "C4 | 1.44 -1.44 -0.57 | -0.03 0.03 0.05 | 0.01 0.00", "C5 | 1.54 0.62 1.36 | 0.06 0.05 -0.03 | 0.16 0.00", "C6 | -0.62 -1.54 1.36 | -0.05 -0.06 -0.03 | 0.16 0.00", "C7 | 2.30 -0.41 2.20 | 0.02 0.03 -0.01 | 0.02 0.00", "C8 | 0.41 -2.30 2.20 | -0.03 -0.02 -0.01 | 0.02 0.00", "C9 | -1.38 -0.48 2.19 | -0.01 -0.03 -0.02 | 0.01 0.00", "C10 | -1.41 -2.31 0.38 | -0.03 -0.04 -0.01 | 0.03 0.00", "C11 | 2.31 1.41 0.38 | 0.04 0.03 -0.01 | 0.03 0.00", "C12 | 1.33 -1.33 3.05 | -0.01 0.01 -0.03 | 0.01 0.00", "C13 | -0.43 0.43 3.04 | 0.01 -0.01 -0.03 | 0.01 0.00"]}, "curves_in_HSE06": {"columns": "x | Q in u½Å | the cell's energy in eV above its own minimum, of S_C–Si_C(+1) | of S_C–Si_C(0). Brackets mark a point that the curve leaves out, as one charge's electrons are changing their state there or before it, and a dash one that wasn't obtained.", "points": ["-3.32 | -4.01 | (2.726) | (3.501)", "-1.17 | -1.41 | (0.531) | (1.908)", "-0.53 | -0.64 | 0.125 | 1.096", "0.00 | 0.00 | 0.000 | 0.519", "0.25 | 0.30 | 0.031 | 0.304", "0.50 | 0.60 | 0.128 | 0.140", "0.75 | 0.91 | 0.292 | 0.036", "1.00 | 1.21 | 0.527 | 0.000", "1.50 | 1.81 | 1.209 | 0.154", "1.97 | 2.38 | 2.131 | 0.614", "2.45 | 2.95 | 3.319 | 1.410", "2.94 | 3.55 | 4.831 | 2.606"]}, "host_crystal": {"primitive_cell_Å": ["0.0000 1.7799 -1.7799", "-1.7799 -1.7799 0.0000", "0.0000 1.7799 1.7799"], "supercell_matrix": [[-3, 0, 3], [-3, 0, -3], [-3, -6, -3]], "nearest_image_Å": 10.7, "means_over_directions_in_r²SCAN": {"optical_permittivity": 5.78, "static_permittivity": 5.78}, "masses_of_one_band_and_valley_in_HSE06": {"electron": {"density_of_states": 0.48, "harmonic_mean": 0.37}, "hole": {"density_of_states": 0.61, "harmonic_mean": 0.33}}}, "notes_on_the_results": {"notes_with_values_in_HSE06_unless_they_name_another_method": ["In the search for starts this pair at +1 and 0 lay above its separated parts at every Fermi level, so there it isn't bound, and would last only while they can't move."]}, "run_times": ["HSE06 relaxation and search for lower electronic states in our DFT code, 3 runs (216 atoms): 23 to 29 s each on one H100.", "HSE06 in our DFT code: both charges' relaxations, the points of both curves, and the searches for lower electronic states (216 atoms): 244 s on one H100.", "HSE06 relaxation of the perfect supercell, and band edges in the primitive cell, in our DFT code (216 atoms): 9 s on one H200.", "HSE06 electron–phonon couplings with the band edges in our DFT code (216 atoms): 131 s on one H100.", "DD-r²SCAN in our DFT code: both charges' relaxations, the points of both curves, and the searches for lower electronic states (216 atoms): 262 s on one H100.", "DD-r²SCAN relaxation of the perfect supercell, and band edges in the primitive cell, in our DFT code (216 atoms): 15 s on one H200.", "HISS in our DFT code: both charges' relaxations, the points of both curves, and the searches for lower electronic states (216 atoms): 317 s on one H100.", "HISS relaxation of the perfect supercell, and band edges in the primitive cell, in our DFT code (216 atoms): 27 s on one H200.", "r²SCAN in our DFT code: both charges' relaxations, the points of both curves, and the searches for lower electronic states (216 atoms): 1,441 s on 32 vCPUs (AMD EPYC 9755).", "r²SCAN relaxation of the perfect supercell, and band edges in the primitive cell, in our DFT code (216 atoms): 27 s on 32 vCPUs (Intel Xeon)."]}